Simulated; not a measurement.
{"formula": "Tl3AsSe3", "space_group": "R3m", "property": "electronic permittivity and Born charges", "method": {"name": "HSE06 perturbation theory, with the ions held, on the structure from r²SCAN+rVV10", "program": "dft", "known_error": "In our tests of HSE06 on 19 crystals without moments, the electronic permittivity was typically 2% from the measured one, and at worst 35% too low."}, "notes": ["The indices and the reflectance, at normal incidence, hold well below the gap and above the vibrations, and the polarisability is by Clausius and Mossotti's relation. A single permittivity is a mean over directions, and the single index and the reflectance follow from the mean electronic permittivity. The principal indices are listed lowest first, and the birefringence is their spread.", "Tensors have x along a and y in the plane of a and b, and a Born tensor is that of the atom at its site's listed position, with a row for each direction of the field.", "The structure's stability wasn't tested in HSE06.", "The values leave out spin–orbit coupling.", "The remaining notes are on the crystal's structure and ground state.", "Without spin–orbit coupling, a narrow gap in r²SCAN+rVV10 of a compound of Sb, Te, Hg or Tl can be too wide as well as too narrow."], "caution": "Some of these results are doubtful; see the notes after them.", "values": {"electronic_permittivity": 10.1, "refractive_index": 3.17, "principal_refractive_indices": [3.038, 3.24, 3.24], "birefringence": 0.202, "reflectance_below_the_gap": 0.271, "electronic_polarisability_Å3_per_formula_unit": 36.1, "electronic_permittivity_tensor": [[10.5, 0, 0], [0, 10.5, 0], [0, 0, 9.23]], "born_charges_e": [{"site": "Tl", "mean": 2.1, "tensor": [[1.97, 0.12, 0.61], [0.12, 2.1, -0.35], [0.45, -0.26, 2.23]]}, {"site": "As", "mean": 1.48, "tensor": [[2.36, 0, 0], [0, 2.36, 0], [0, 0, -0.26]]}, {"site": "Se", "mean": -2.6, "tensor": [[-2.7, -0.21, 0.78], [-0.21, -2.94, -0.45], [0, 0, -2.15]]}]}, "measured": ["The measured refractive index is 3.141, for light of 5.26 μm polarised along c (quoted by Durvasula and Murarka, GACIAC HB-84-01, 1984).", "The measured refractive index is 3.321, for light of 5.26 μm polarised in the basal plane (quoted by Durvasula and Murarka, GACIAC HB-84-01, 1984).", "An index that is measured with visible or near-infrared light lies above its long-wavelength limit, and the more so the nearer the light is to the gap.", "Measured: refractive index 3.15 (single crystal, at 3390 nm, light polarisation listed as perpendicular, [100] acoustic wave).", "Measured: refractive index 3.15 (single crystal, at 3390 nm, light polarised perpendicular to [100])."], "structure": {"cell": {"a": 9.901, "c": 7.114}, "sites": [["Tl", "9b", 0.1287, 0.8713, 0], ["As", "3a", 0, 0, 0.5905], ["Se", "9b", 0.1257, 0.8743, 0.4427]], "relaxed_in": "r²SCAN+rVV10", "starting_structure": "a calculated one from the Materials Project"}, "ground_state": {"method": "r²SCAN+rVV10", "program": "dft", "energy_above_hull_meV_per_atom": 0, "magnetic_order": "none"}, "notes_on_the_results": {"notes": ["Where the gap without exact exchange is narrow or closed, as it is here, HSE06's electronic permittivity can be far off."]}, "run_times": {"this_property": ["HSE06 single point (7 atoms, 54 k-points): 19 s on 16 vCPUs (AMD EPYC).", "HSE06 DFPT permittivity and Born charges with their ground state (7 atoms, 54 k-points, 288-point k-mesh for the field's response in a reduced basis, 768-point k-mesh for the sum of the electric susceptibility, 2×2×2 k-mesh for the exact exchange in that response): 15 min on 32 vCPUs (AMD EPYC).", "Together these used 7.9 vCPU-hours."]}}